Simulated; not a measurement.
{"formula": "CdCo(AsO4)(OH)", "space_group": "Pnma", "property": "orbital make-up of the electronic states", "method": {"name": "r²SCAN+U (U = 2.3 eV on Co), with Löwdin's projections of the states", "program": "our DFT code", "known_error": "In our tests on eleven compounds of Cr to Ni, VASP's U, which acts on other orbitals than our DFT code's, gave the d states 1 to 9 points more of the valence edge, in one made the lowest empty state another band's, and moved the d states' centre up by up to 0.4 eV and the anion's p down by up to 0.6 in the five where those were compared, while another choice of orbitals often changes a share by 10 to 60% of itself."}, "notes": ["Our DFT code projects the states on free atoms' orbitals, made orthogonal by Löwdin's method, and our own script averages over energy, so counts and shares are approximate.", "A shell's centre is the mean energy of the middle 80% of its filled states, over all its element's atoms, and its marks are the means around their 10% and 90% points. Its count includes its share of the bonds, so a formally empty shell has one too.", "What a shell has below the lowest energy that is counted, as in the 2s bands of N, O and F, is left out, so its count can be short.", "In our tests against measurement (in arXiv:1505.05245 and arXiv:2007.11150), r²SCAN put the d states of Zn and Cd 1.6 to 3.2 eV too high.", "Energies are from the valence-band top, and states are counted down to −12 eV, or −17 for Cd 4d and As 4s. A shell may have gaps between its marks, so its centre is a mean and needn't be a level. Weight in a distant band can pull a mark far out, and the centre too.", "The U lowers the filled states of the shell that it acts on and raises the empty ones, so these figures depend on its size.", "The shares of the highest filled and the lowest empty state are means over any states that are degenerate with them. Those within 0.3 eV can differ, since a flatter band nearby can outweigh that state.", "The remaining notes are on the crystal's structure and ground state.", "In our tests on oxides, the gap in r²SCAN with a U missed measured ones by 0.5 eV on average, and was about as often too wide as too narrow.", "r²SCAN+U can choose the wrong magnetic order, or give one to a crystal that really has none."], "caution": "Some of these results are doubtful; see the notes after them.", "values": {"filled_shells": {"Cd 4d": {"electrons_per_atom": 9.9, "centre_eV": -7.36, "lower_mark_eV": -7.9, "upper_mark_eV": -5.8}, "Co 3d": {"electrons_per_atom": 7.2, "centre_eV": -2.39, "lower_mark_eV": -5.4, "upper_mark_eV": -0.4}, "H 1s": {"electrons_per_atom": 0.3, "centre_eV": -7.2, "lower_mark_eV": -8.8, "upper_mark_eV": -4.3}, "As 4s": {"electrons_per_atom": 0.5, "centre_eV": -9.57, "lower_mark_eV": -9.9, "upper_mark_eV": -7.3}, "As 4p": {"electrons_per_atom": 1.2, "centre_eV": -5.67, "lower_mark_eV": -7.4, "upper_mark_eV": -3.4}, "O 2p": {"electrons_per_atom": 5.1, "centre_eV": -3.7, "lower_mark_eV": -7.3, "upper_mark_eV": -1.5}}, "shares_within_0.3_eV_of_the_valence_band_top_percent": {"Co 3d": 64, "O 2p": 34, "the rest": 2}, "shares_within_0.3_eV_of_the_conduction_band_bottom_percent": {"O 2p": 11, "As 4s": 11, "H 1s": 2, "As 4p": 1, "Co 3d": 1, "Cd 4d": 1, "the rest": 73}, "shares_of_the_highest_filled_state_percent": {"O 2p": 58, "Co 3d": 40, "the rest": 2}, "shares_of_the_lowest_empty_state_percent": {"As 4s": 10, "O 2p": 8, "H 1s": 2, "As 4p": 1, "Co 3d": 1, "Cd 4d": 1, "the rest": 76}}, "structure": {"cell": {"a": 7.581, "b": 6.078, "c": 8.724}, "sites": [["Cd", "4c", 0.1335, 0.25, 0.3257], ["Co", "4a", 0, 0, 0], ["H", "4c", 0.2634, 0.25, 0.0359], ["As", "4c", 0.1301, 0.25, 0.6729], ["O", "4c", 0.1437, 0.25, 0.0781], ["O", "4c", 0.314, 0.25, 0.5582], ["O", "4c", 0.469, 0.25, 0.9607], ["O", "8d", 0.1217, 0.0163, 0.7797]], "relaxed_in": "r²SCAN+U (U = 2.3 eV on Co)", "starting_structure": "a calculated one from the Materials Project"}, "ground_state": {"method": "r²SCAN+U", "program": "our DFT code", "energy_above_hull_meV_per_atom": 0, "magnetic_order": "antiferromagnetic"}, "notes_on_the_results": {"notes": ["The rest of the states lies in shells that aren't named, such as most elements' outer s, or in no orbital, as between the atoms. At the conduction-band bottom it is so large that the named shells are a poor description. Most metals' empty p shells aren't projected on, so their neighbours' counts and shares take in part of that weight.", "The remaining notes are on the crystal's structure and ground state.", "The electrons with a U may settle in several states, and this is the lowest that a search found in this cell."]}, "run_times": {"this_property": ["Our DFT code, r²SCAN+U single point with density of states (36 atoms, 48 k-points, 504-point k-mesh for the density of states, spin-polarised): 7.6 min on 16 vCPUs (Intel Xeon)."]}}